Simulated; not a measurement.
{"formula": "AgGaGeS4", "space_group": "I-4", "property": "effective masses", "method": {"name": "r²SCAN without spin–orbit coupling or phonons, as the bare bands' conductivity masses, averaged over each edge's carriers at 300 K", "program": "The DFT code and BoltzTraP2 26.3.1", "known_error": "In our tests against HSE06 with spin–orbit coupling, r²SCAN's mean masses were 8% off for the electrons of 12 semiconductors and 13% off for the holes of nine, which were mostly too light."}, "notes": ["A carrier's mass is the harmonic mean over directions.", "The distance to the next band is the least at one k-point, among the states within 0.1 eV of the edge.", "Coordinates of k are in the reciprocal axes of the conventional cell.", "The remaining notes are on the crystal's structure and ground state.", "r²SCAN puts Cu's and Ag's filled d levels too high, so such a compound's gap is typically 0.6 to 1.1 eV too narrow, and can close."], "caution": "The crystal's structure or ground state is in some doubt; see the notes after the results.", "values": {"electron_mass_mₑ": 0.33, "electron_masses_by_direction_mₑ": {"in the ab plane": 0.31, "along c": 0.41}, "electron_density_of_states_mass_mₑ": 0.32, "effective_density_of_conduction_states_at_300_K_per_cm3": 4.5e+18, "conduction_bottom_at": "Γ", "distance_to_the_next_conduction_band_eV": 1.09, "hole_mass_mₑ": 2.0, "hole_masses_by_direction_mₑ": {"in the ab plane": 1.8, "along c": 3.1}, "hole_density_of_states_mass_mₑ": 5.5, "effective_density_of_valence_states_at_300_K_per_cm3": 3.2e+20, "valence_top_at": "near k = (0.64, 0.06, 0.03)", "distance_to_the_next_valence_band_eV": 0.4}, "structure": {"cell": {"a": 5.737, "c": 9.675}, "sites": [["Ag", "2a", 0, 0, 0], ["Ga", "2b", 0, 0, 0.5], ["Ge", "2c", 0, 0.5, 0.25], ["S", "8g", 0.2187, 0.2435, 0.3646]], "relaxed_in": "r²SCAN", "starting_structure": "a calculated one from the Alexandria database"}, "ground_state": {"method": "r²SCAN", "program": "dft", "energy_above_hull_meV_per_atom": 0, "magnetic_order": "none"}, "notes_on_the_results": {"notes": ["The remaining notes are on the crystal's structure and ground state.", "Learned potentials relaxed some other structures of this formula and put them higher, and DFT didn't calculate them, so one may still be lower."]}, "run_times": {"this_property": ["r²SCAN single point with band energies, 3 runs (7 atoms, 4×4×4 k-mesh): from 6 s (bands at 1 k-point) to 11 s (bands at 49 k-points) on 4 vCPUs (AMD EPYC), summing to 27 s.", "r²SCAN single point with band energies, 4 runs (7 atoms, 4×4×4 k-mesh): from 8 s (bands at 281 k-points) to 13 s (bands at 320 k-points) on 16 vCPUs (AMD EPYC), summing to 38 s.", "BoltzTraP2, band interpolation and Boltzmann transport (7 atoms, 4 bands, 599 irreducible k-points): 19 s on 4 vCPUs (AMD EPYC).", "Together these used 13 vCPU-minutes."]}}